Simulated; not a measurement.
{"formula": "NiFe(BO3)2", "space_group": "R-3", "property": "plasma frequency and Fermi velocity", "method": {"name": "r²SCAN+U (U = 2.4 eV on Ni and 2.5 eV on Fe)", "program": "The DFT code and BoltzTraP2 26.3.1", "known_error": "In our tests on 28 metals, its plasma frequencies missed the measured ones by 13% in the median and were mostly too high, most of all in the magnets Fe and FeSn, at 1.7 and 2.6 times the measured."}, "notes": ["BoltzTraP2 interpolated the bands from 432 irreducible k-points. The sums over the Fermi surface are at 300 K, without spin–orbit coupling. The plasma frequency is Drude's, unscreened. All electrons are taken to have one mean free path λ, which isn't calculated. Correlations that make electrons heavier are left out.", "These figures depend on the U, and this method can leave a real Mott insulator metallic.", "These are the figures of the magnetic order that is given, and can change much with that order.", "The remaining notes are on the crystal's structure and ground state.", "r²SCAN+U can choose the wrong magnetic order, or give one to a crystal that really has none."], "caution": "The crystal's structure or ground state is in some doubt; see the notes after the results.", "structure": {"cell": {"a": 4.598, "c": 14.407}, "sites": [["Ni", "3a", 0, 0, 0], ["Fe", "3b", 0, 0, 0.5], ["B", "6c", 0, 0, 0.2499], ["O", "18f", 0.0031, 0.3001, 0.2495]], "relaxed_in": "r²SCAN+U (U = 2.4 eV on Ni and 2.5 eV on Fe)", "starting_structure": "a calculated one from the Open Quantum Materials Database"}, "values": {"plasma_frequency_eV": 2.03, "rms_fermi_velocity_1e5_m_per_s": 2.84, "resistivity_times_mean_free_path_1e-16_ohm_m2": 34.6, "lowest_plasma_frequency_eV": 1.75, "highest_plasma_frequency_eV": 2.16, "resistivity_times_mean_free_path_along_best_axis_1e-16_ohm_m2": 31.5, "resistivity_times_mean_free_path_along_worst_axis_1e-16_ohm_m2": 42.9, "spin_polarisation_of_current_percent": 100}, "ground_state": {"method": "r²SCAN+U", "program": "dft", "energy_above_hull_meV_per_atom": 51, "magnetic_order": "ferromagnetic"}, "notes_on_the_results": {"notes": ["The plasma frequency is 2.16 eV in the ab plane and 1.75 along c, with a root mean square of 2.03.", "The resistivity times λ is 31.5 × 10⁻¹⁶ Ω m² in the ab plane and 42.9 along c, with a harmonic mean of 34.6.", "The mean plasma frequency is 2.03 eV for the majority spin and 0.00 eV for the minority spin, which add in squares. In these sums the two spins have 0.17 and 0.00 states per eV and atom. With one relaxation time, the current's spin polarisation is 100%, in favour of the majority spin.", "The remaining notes are on the crystal's structure and ground state.", "The Fe ions lie on a symmetry axis and, by a rough count from the net moment, may have their d level partly filled, and no run started from a Jahn–Teller distortion that alternates from ion to ion. So r²SCAN+U could have missed a gap that needs such a distortion, or an order of the orbitals or charges.", "The crystal comes out as a metal with its U, which suits insulators: a U favours moments, and an order of charges or orbitals that would open a gap can be missed."]}, "run_times": {"this_property": ["r²SCAN+U single point with band energies, 3 runs (10 atoms, 1,600 k-points, spin-polarised): from 21 s (bands at 138 k-points) to 38 s (bands at 320 k-points) on 16 vCPUs, summing to 86 s.", "BoltzTraP2, band interpolation and Boltzmann transport, 2 runs (10 atoms, 4 bands): 3 s (138 irreducible k-points) and 4 s (432 irreducible k-points) on 4 vCPUs (AMD EPYC).", "Together these used 23 vCPU-minutes."]}}